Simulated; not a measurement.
{"formula": "LiEuP3O9", "space_group": "P-1", "property": "electric field gradients and quadrupole couplings", "method": {"name": "r²SCAN", "program": "dft", "known_error": "In our tests on 74 crystals, none a known magnet or with a U, 83 quadrupole couplings lay typically 10% from the measured ones, but small ones can be far off, and in four salts with nearly degenerate d orbitals Fe's Mössbauer splittings were mostly 1.6 to 3 times too large."}, "notes": ["The gradients are for atoms at rest. Vzz is the tensor's principal value of largest size. A coupling is the size of eQVzz/h, for the isotope's tabulated quadrupole moment Q (Stone, IAEA, INDC(NDS)-0833, 2021). A site's number counts its element's sites in the structure's order.", "Spin–orbit coupling is left out, which can move the gradients at and beside Eu. In our tests it moved some heavy elements' by next to nothing, and Bi's in Bi₂Se₃ by over half.", "We haven't compared a gradient at Eu with measurement, so the known error doesn't cover it.", "The gradients are those of the magnetic state, whose order, uneven filling of the orbitals or slight distortion can give a site a gradient or an asymmetry that the structure's symmetry forbids. Where it makes a site's atoms differ, the largest is given. An NQR line leaves out the hyperfine field of that order, which would split it.", "The remaining notes are on the crystal's structure and ground state.", "r²SCAN can make the volume of a compound of divalent Eu 5% too small.", "r²SCAN puts europium's filled 4f states too high, so the real gap may be much wider than r²SCAN's.", "r²SCAN can choose the wrong magnetic order, or give one to a crystal that really has none."], "caution": "The crystal's structure or ground state is in some doubt; see the notes after the results.", "values": {"sites": {"Li": {"Vzz_1e21_V_per_m2": -0.086, "asymmetry": 0.66, "Vzz_axis": "at 77° to its shortest bond (to O)", "isotope": "7Li", "quadrupole_coupling_size_MHz": 0.083, "highest_NQR_line_MHz": 0.044}, "Eu": {"Vzz_1e21_V_per_m2": 16.4, "asymmetry": 0.18, "isotope": "151Eu", "quadrupole_coupling_size_MHz": 358, "highest_NQR_line_MHz": 107}, "P1": {"Vzz_1e21_V_per_m2": -8.07, "asymmetry": 0.53}, "P2": {"Vzz_1e21_V_per_m2": -8.14, "asymmetry": 0.57}, "P3": {"Vzz_1e21_V_per_m2": -6.25, "asymmetry": 0.47}, "O1": {"Vzz_1e21_V_per_m2": 8.25, "asymmetry": 0.32, "isotope": "17O", "quadrupole_coupling_size_MHz": 5.11, "highest_NQR_line_MHz": 1.5}, "O2": {"Vzz_1e21_V_per_m2": 13.7, "asymmetry": 0.41, "isotope": "17O", "quadrupole_coupling_size_MHz": 8.45, "highest_NQR_line_MHz": 2.46}, "O3": {"Vzz_1e21_V_per_m2": 8.57, "asymmetry": 0.26, "isotope": "17O", "quadrupole_coupling_size_MHz": 5.3, "highest_NQR_line_MHz": 1.57}, "O4": {"Vzz_1e21_V_per_m2": 14.3, "asymmetry": 0.22, "isotope": "17O", "quadrupole_coupling_size_MHz": 8.87, "highest_NQR_line_MHz": 2.63}, "O5": {"Vzz_1e21_V_per_m2": 8.26, "asymmetry": 0.17, "isotope": "17O", "quadrupole_coupling_size_MHz": 5.11, "highest_NQR_line_MHz": 1.52}, "O6": {"Vzz_1e21_V_per_m2": 8.13, "asymmetry": 0.18, "isotope": "17O", "quadrupole_coupling_size_MHz": 5.03, "highest_NQR_line_MHz": 1.5}, "O7": {"Vzz_1e21_V_per_m2": 7.64, "asymmetry": 0.2, "isotope": "17O", "quadrupole_coupling_size_MHz": 4.73, "highest_NQR_line_MHz": 1.41}, "O8": {"Vzz_1e21_V_per_m2": 7.81, "asymmetry": 0.2, "isotope": "17O", "quadrupole_coupling_size_MHz": 4.83, "highest_NQR_line_MHz": 1.44}, "O9": {"Vzz_1e21_V_per_m2": 12.1, "asymmetry": 0.68, "isotope": "17O", "quadrupole_coupling_size_MHz": 7.49, "highest_NQR_line_MHz": 2.09}}}, "structure": {"cell": {"a": 6.779, "b": 7.193, "c": 7.378, "alpha": 83.43, "beta": 80.38, "gamma": 81.52}, "sites": [["Li", "2i", 0.0337, 0.1747, 0.1738], ["Eu", "2i", 0.4846, 0.7713, 0.849], ["P", "2i", 0.0883, 0.6144, 0.2168], ["P", "2i", 0.2712, 0.8445, 0.4421], ["P", "2i", 0.3496, 0.2852, 0.7668], ["O", "2i", 0.1244, 0.7491, 0.0492], ["O", "2i", 0.1456, 0.3555, 0.6903], ["O", "2i", 0.1499, 0.4085, 0.2039], ["O", "2i", 0.1817, 0.6711, 0.3852], ["O", "2i", 0.2085, 0.8559, 0.644], ["O", "2i", 0.2435, 0.0141, 0.3089], ["O", "2i", 0.3342, 0.1145, 0.9023], ["O", "2i", 0.4327, 0.4399, 0.8357], ["O", "2i", 0.4882, 0.2311, 0.5753]], "relaxed_in": "r²SCAN", "starting_structure": "a guess, made by putting other elements into another crystal's structure, and relaxing or resizing it with learned potentials"}, "ground_state": {"method": "r²SCAN", "program": "dft", "energy_above_hull_meV_per_atom": 21, "magnetic_order": "ferromagnetic", "kind_of_order_is_decided_in_this_method": false}, "notes_on_the_results": {"notes": ["The remaining notes are on the crystal's structure and ground state.", "Going by its formulas, the lowest mixture of competing phases holds more trivalent Eu than the crystal does. r²SCAN binds that ion too weakly, and so puts the crystal too low against that mixture.", "The magnetic order is undecided, since the lowest states are too close to rank with confidence.", "The gap depends on the order: in r²SCAN and on the same k-points, another state, with opposed spins and no net moment, has a gap that is 0.07 eV wider."]}, "run_times": {"this_property": ["r²SCAN single point with electric field gradients (28 atoms, 128 k-points, spin-polarised): 89 s on 16 vCPUs (Intel Xeon)."]}}